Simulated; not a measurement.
{"property": "binding of a point defect to a dislocation", "host": "Si", "host_structure": "diamond-cubic", "dislocation": "90° Shockley partial", "burgers_vector": "1/6⟨112⟩, 2.22 Å long", "line": "⟨110⟩", "glide_plane": "{111}", "form": "glide set, with the single-period reconstruction, which in r²SCAN lies 0.06 eV/Å above the lowest form found", "defect": "interstitial Cr", "series": ["Interstitials at the 90° Shockley partial (single period) in Si, by defect", "Interstitial Cr at the dislocations of Si, by dislocation", "Interstitial Cr at the 90° Shockley partial (single period) in diamond-cubic elements, by host"], "definition": "The defect's energy in the perfect crystal less that at its best place found at the core, each over the same cell without it, so that a positive value means attraction. The defect is defined by the atoms added and removed, and may take any shape. The main value has the Fermi level at the middle of each method's own gap, and on each side the charge that HSE06 makes stable there, among those found. The cores' own bands keep their filling.", "cell": "A periodic cell of 576 atoms, 15.4 Å long along the line, has two straight dislocations of opposite sign, joined by a ribbon of intrinsic stacking fault. Each lies 19 Å from the nearest other, and the cell was strained to cancel its mean stress, except along the line. One dislocation takes the defect.", "method": "Plane-wave PAW DFT in our DFT code, at 0 K, with no vibrations or spin–orbit coupling. Every run has a cutoff of 330 eV (the middle of its fade, and below the program's default for many elements) and Gaussian smearing of 0.01 eV. r²SCAN relaxed the structures, at its own lattice. The values in HSE06 and a dielectric-dependent r²SCAN hybrid (8.5% exact exchange, which is 1/ε∞ in r²SCAN) are single points on those. Each supercell's energy follows our DFT code's search for lower electronic states, magnetic ones included. The reference is a perfect supercell of 576 atoms with the same length along the line. Forces are under 0.02 eV/Å, at the k-point (¼, ¼, ¼). Charged cells have Kumagai and Oba's correction, with r²SCAN's static permittivity (a mean of 11.7), and the two cells are aligned by the potential at the atoms farthest from the cores. A charge counts only where our own test finds its carriers bound to the defect, and not spread through the cell or along a core. A carrier that only a hybrid's own relaxation would trap is missed.", "search": "At the core the learned potential PET-OMat made 96 relaxations, from unlike hollows and other places and from random leaps. At each charge of the main search another learned potential relaxed 76 starts. In 168 more in all, the interstitial had changed places with a near atom. DFT relaxed 22 structures: the lowest of those, and at other charges its own lowest. The perfect crystal was searched likewise, with 3 in DFT.", "known_errors": "This kind of calculation missed its small check against measurements. In Si, r²SCAN binds neutral O 44% and neutral B 90% more strongly than measured, and neutral Au 53% more weakly, though measurements average over sites. A weaker check of sites, mostly against images of nitride alloys, passed with 9 of 10: in eight cases in GaN, AlN and diamond (four from one experiment) r²SCAN puts the solute on the observed side of the core, as its size alone would, and in GaN it picks the dislocation that gathers more Al, but not the one that gathers more Mg. Binding energies in other hosts, and the charge levels, are unchecked. In 15 repeats, a cell with 1.8 times the atoms changed r²SCAN's binding by 0.025 eV (3%) on average, and by up to 0.08 eV (20%) for a charged dopant in GaAs. In 5, a longer line changed it by 0.016 eV (1%) on average. In 29 random cases, two searches from different seeds, one twice as wide and neither with exchanges of atoms, gave main values within 0.05 eV in 25. For a vacancy and an interstitial in SiC they differed by 0.6 and 0.7 eV (19 and 66%). In 6 cases the energy at some charge differed by over 0.1 eV, so the other charges and the levels are less sure. On 67 bindings in 14 semiconductors, r²SCAN in VASP differed by 0.024 eV (2%) on average, and at most by 0.18 eV (43%), for Cu in InP. That leaves out five in which VASP ended in another spin state, and those in which it gave no value. In 58 tests of r²SCAN, PBEsol and RPBE on small cells, these settings gave forces within 0.5% of those at 600 eV with the default cores.", "doubts": ["Some of these results are doubtful; see the notes after them."], "charge": {"at_the_core": 1, "in_the_perfect_crystal": 1}, "binding_energy_eV": {"r²SCAN": 0.37, "HSE06": 0.47, "dielectric-dependent r²SCAN hybrid": 0.42}, "by_charge": {"+2": {"r²SCAN at the core": "leaves holes in a band", "r²SCAN in the perfect crystal": "not calculated"}, "+1": {"r²SCAN at the core": "10 Si at 2.56–3.09 Å, 5.0 μB", "r²SCAN in the perfect crystal": "10 Si at 2.47–2.75 Å, 5.0 μB", "binding_eV": {"r²SCAN": 0.37, "HSE06": 0.47}}, "0": {"r²SCAN at the core": "8 Si at 2.46–3.07 Å, 4.0 μB", "r²SCAN in the perfect crystal": "10 Si at 2.46–2.75 Å, 4.0 μB", "binding_eV": {"r²SCAN": 0.67}}, "−1": {"r²SCAN at the core": "8 Si at 2.30–2.63 Å, 3.0 μB, but not stable while the clean core is neutral, so the core itself may hold these carriers", "r²SCAN in the perfect crystal": "leaves electrons in a band"}, "−2": {"r²SCAN at the core": "leaves electrons in a band", "r²SCAN in the perfect crystal": "not calculated"}}, "charge_levels": {"about": "Transitions between the charges that count, in eV above the perfect crystal's valence edge, so with no shallow, hydrogen-like ones. HSE06 has only the charges that r²SCAN makes stable in or near its gap, at the core or in the crystal. The core's are given only within the window in which the clean core stays neutral, as judged by the clean array's bands and by opening a bond to trap two carriers.", "r²SCAN": {"crystal's_gap": 0.77, "in_the_perfect_crystal": {"+1/0": 0.71}, "window": [0.08, 0.59], "binding_eV_with_the_Fermi_level_at_the_window's_ends": [0.37, 0.55]}, "HSE06": {"crystal's_gap": 1.15, "in_the_perfect_crystal": "none found", "window": [0.1, 0.98], "binding_eV_with_the_Fermi_level_at_the_window's_ends": [0.47, 0.61]}}, "by_place": {"about": "r²SCAN's binding at each unlike place that it relaxed, with the charge +1 there and in the perfect crystal.", "columns": ["x from the core's middle (Å)", "y", "the clean site's volume (% over the crystal's)", "nearest atoms", "binding (eV)"], "rows": [[-2.8, 1.0, 1.7, "10 Si at 2.56–3.09 Å", 0.37], [0.1, 1.2, 2.9, "8 Si at 2.48–3.08 Å", 0.29], [3.0, 1.3, 1.7, "12 Si at 2.66–3.27 Å", 0.27], [3.0, 1.1, 1.2, "10 Si at 2.59–3.18 Å", 0.27], [-0.4, 1.8, 3.9, "9 Si at 2.54–3.09 Å", 0.26], [-3.1, 1.2, 1.2, "9 Si at 2.47–2.88 Å", 0.12], [0.6, -4.4, -4.8, "10 Si at 2.42–2.92 Å", -0.03]]}, "structures_in_r²SCAN": {"about": "Of the main states. Atoms are given in Å from the guest, with z along the line, and at the core y normal to {111}. The crystal's nearest neighbours are 2.36 Å apart. An interstitial's clean site is the six nearest atoms of the clean cell. A Löwdin charge depends on its basis, and suits only a comparison of the two places.", "clean_core": {"period_ang": 3.85, "in_7.70_ang_of_line": {"rings_of_3_4_5_or_7_atoms": {"5": 2, "7": 6}, "atoms_without_their_four_usual_neighbours": {}}, "shortest_and_longest_bonds_ang": {"Si–Si": [2.31, 2.45]}, "least_and_greatest_bond_angle_deg": [97, 134]}, "at_the_core": {"ang_from_the_core's_middle": 3.0, "side": "away from the extra half-plane (stretched)", "clean_site's_Voronoi_volume_percent_over_the_crystal's": 1.7, "electron's_potential_energy_at_the_clean_site_over_the_far_atoms'_eV": -0.12, "nearest_atoms": "10 Si at 2.56–3.09 Å", "host_atoms_that_moved_over_0.3_bonds": 2, "Lowdin_charge_e": 0.78, "moment_added_to_the_cell_muB": 5.0, "guest's_Hirshfeld_moment_muB": 3.84, "charge_correction_eV": 0.06, "atoms": ["Cr 0.00 0.00 0.00", "Si -2.48 -0.56 -0.24", "Si 0.12 2.60 -0.25", "Si 2.09 -0.53 1.48", "Si 2.02 -1.55 -0.73", "Si 0.88 -0.59 -2.55", "Si -1.49 -1.48 1.87", "Si 1.39 1.80 1.66", "Si -2.22 1.82 -0.22", "Si -1.44 -1.31 -2.28", "Si 1.20 1.77 -2.23", "Si 0.68 -1.53 3.02", "Si 1.40 -3.78 -0.33"]}, "in_the_perfect_crystal": {"nearest_atoms": "10 Si at 2.47–2.75 Å", "host_atoms_that_moved_over_0.3_bonds": 0, "Lowdin_charge_e": 0.72, "moment_added_to_the_cell_muB": 5.0, "guest's_Hirshfeld_moment_muB": 3.52, "charge_correction_eV": 0.07, "atoms": ["Cr 0.00 0.00 0.00", "Si -1.17 0.82 2.02", "Si -1.16 0.82 -2.02", "Si 0.00 -2.47 0.00", "Si 2.33 0.82 0.00", "Si -1.12 -1.59 1.94", "Si 1.12 1.59 1.94", "Si -2.24 1.59 0.00", "Si 2.24 -1.59 0.00", "Si -1.12 -1.59 -1.94", "Si 1.12 1.59 -1.94"]}}, "notes_on_the_results": {"doubts": ["With the guest taken out again, the dislocation relaxed up to 0.41 eV below the clean cell in r²SCAN. In every method such a fall is taken off the binding of each state whose core has changed in that way, which for the main one is 0.32 eV in r²SCAN, 0.33 eV in HSE06 and 0.33 eV in the dielectric-dependent r²SCAN hybrid. A state that is only about halfway there is unsure by the whole fall, and a level includes any difference between its two charges' falls."]}, "run_times": ["r²SCAN relaxation of the host alone in the dipole's cell, with a search for lower electronic states, in our DFT code (576 atoms): 340 s on 32 vCPUs (AMD EPYC).", "a search of a defect's sites and shapes, with the learned potential PET-OMat, 2 runs (576 atoms): 224 to 228 s each on 16 vCPUs (AMD EPYC, Intel Xeon).", "r²SCAN relaxation of the defect in the dipole's cell, with a search for lower electronic states, in our DFT code, 11 runs (577 atoms): 831 to 1,848 s each on 32 vCPUs (AMD EPYC, Intel Xeon).", "relaxations with a learned potential, and not DFT, 15 runs (577 atoms): 5 to 17 s each on one shared H100.", "r²SCAN relaxation of the defect in the dipole's cell, with a search for lower electronic states, in our DFT code, 11 runs (577 atoms): 48 to 93 s each on one H100.", "r²SCAN relaxation of the host after the guest has left, in the dipole's cell, with a search for lower electronic states, in our DFT code, 2 runs (576 atoms): 25 to 26 s each on one H100.", "HSE06 single point of the defect in the dipole's cell, with a search for lower electronic states, in our DFT code, 4 runs (577 atoms): 82 to 127 s each on one H100.", "HSE06 single point of the host alone in the dipole's cell, with a search for lower electronic states, in our DFT code (576 atoms): 47 s on one H200.", "HSE06 single point of the host after the guest has left, in the dipole's cell, with a search for lower electronic states, in our DFT code (576 atoms): 45 s on one H100.", "r²SCAN relaxation of carriers that the clean core traps, in the dipole's cell, with a search for lower electronic states, in our DFT code, 2 runs (576 atoms): 328 to 1,663 s each on 32 vCPUs (AMD EPYC).", "dielectric-dependent r²SCAN hybrid single point of the defect in the dipole's cell, with a search for lower electronic states, in our DFT code (577 atoms): 131 s on one H100.", "dielectric-dependent r²SCAN hybrid single point of the host alone in the dipole's cell, with a search for lower electronic states, in our DFT code (576 atoms): 59 s on one H200.", "dielectric-dependent r²SCAN hybrid single point of the host after the guest has left, in the dipole's cell, with a search for lower electronic states, in our DFT code (576 atoms): 61 s on one H100.", "r²SCAN relaxation of the host alone in the perfect supercell, with a search for lower electronic states, in our DFT code (576 atoms): 321 s on 32 vCPUs (AMD EPYC).", "r²SCAN relaxation of the defect in the perfect supercell, with a search for lower electronic states, in our DFT code, 3 runs (577 atoms): 1,171 to 1,380 s each on 32 vCPUs (AMD EPYC).", "HSE06 single point of the defect in the perfect supercell, with a search for lower electronic states, in our DFT code (577 atoms): 104 s on one H200.", "HSE06 single point of the host alone in the perfect supercell, with a search for lower electronic states, in our DFT code (576 atoms): 47 s on one H100.", "HSE06 single point of the defect in the perfect supercell, with a search for lower electronic states, in our DFT code (577 atoms): 140 s on one H100.", "dielectric-dependent r²SCAN hybrid single point of the defect in the perfect supercell, with a search for lower electronic states, in our DFT code (577 atoms): 132 s on one H100.", "dielectric-dependent r²SCAN hybrid single point of the host alone in the perfect supercell, with a search for lower electronic states, in our DFT code (576 atoms): 56 s on one H200."]}